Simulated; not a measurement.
{"formula": "Sr4BiO6", "space_group": "R-3c", "property": "electronic permittivity and Born charges", "method": {"name": "HSE06 perturbation theory, with the ions held, on the structure from r²SCAN, in its magnetic order", "program": "dft", "known_error": "In our tests of HSE06 on 15 magnetic insulators, beside four in which it gave no value or didn't finish, the electronic permittivity was typically 6% from the measured one, and no crystal's mean error was much over 10%, except in two compounds of Eu, whose values were 20 and 51% too high."}, "notes": ["HSE06, or a U, can also open a gap in a crystal that is really a metal, and an insulator's response then doesn't apply to it.", "The indices and the reflectance, at normal incidence, hold well below the gap and above the vibrations, and the polarisability is by Clausius and Mossotti's relation. A single permittivity is a mean over directions, and the single index and the reflectance follow from the mean electronic permittivity. The principal indices are listed lowest first, and the birefringence is their spread.", "Tensors have x along a and y in the plane of a and b, and a Born tensor is that of the atom at its site's listed position, with a row for each direction of the field. An element's sites are numbered in the structure's order.", "The structure's stability wasn't tested in HSE06.", "The remaining notes are on the crystal's structure and ground state.", "Without a U, r²SCAN can turn an insulating oxide or halide with moments into a metal.", "r²SCAN can give a metal moments that are too large, or that the real one lacks, and can choose the wrong order."], "caution": "Some of these results are doubtful; see the notes after them.", "structure": {"cell": {"a": 10.137, "c": 12.242}, "sites": [["Sr", "6a", 0, 0, 0.25], ["Sr", "18e", 0.3562, 0, 0.25], ["Bi", "6b", 0, 0, 0], ["O", "36f", 0.0323, 0.1936, 0.3924]], "relaxed_in": "r²SCAN", "starting_structure": "a calculated one from the Alexandria database"}, "values": {"electronic_permittivity": 4.05, "refractive_index": 2.01, "principal_refractive_indices": [1.996, 1.996, 2.043], "birefringence": 0.048, "reflectance_below_the_gap": 0.113, "electronic_polarisability_Å3_per_formula_unit": 21.8, "electronic_permittivity_tensor": [[3.98, 0, 0], [0, 3.98, 0], [0, 0, 4.18]], "born_charges_e": [{"site": "Sr1", "mean": 2.32, "tensor": [[1.75, 0, 0], [0, 1.75, 0], [0, 0, 3.46]]}, {"site": "Sr2", "mean": 2.54, "tensor": [[2.5, 0, 0], [0, 2.73, 0.37], [0, 0.26, 2.39]]}, {"site": "Bi", "mean": 4.16, "tensor": [[3.99, 0.1, 0], [-0.1, 3.99, 0], [0, 0, 4.5]]}, {"site": "O", "mean": -2.35, "tensor": [[-1.93, 0.42, -0.26], [0.24, -2.6, 0.6], [-0.26, 0.53, -2.52]]}]}, "ground_state": {"method": "r²SCAN", "program": "dft", "energy_above_hull_meV_per_atom": 93, "magnetic_order": "ferromagnetic", "kind_of_order_is_decided_in_this_method": false}, "notes_on_the_results": {"notes": ["The crystal has no gap in r²SCAN, and a separate run found one of 0.22 eV in HSE06. Spin–orbit coupling, which is left out, may narrow or close this gap. In our tests on 266 insulators with bismuth, it took 0.45 eV off the gap in the median, and up to 1.7.", "Where the gap without exact exchange is narrow or closed, as it is here, HSE06's electronic permittivity can be far off. In our test on PbS, as HSE06 relaxed it, it was 24% too low.", "The remaining notes are on the crystal's structure and ground state.", "The magnetic order is undecided, since no order with opposed spins was tried.", "The ground state's Fermi level lies about 0.9 eV above a gap of about 1.1 eV, with 2 electrons between them for every 22 atoms, and about 0.7 eV below a gap of about 1.9 eV, with 2 holes between them for every 22 atoms.", "By the formula's charges, its Bi has a partly filled s shell, so in the real crystal those ions may split into two valences, and have no moments. In our tests the lowest forms of BaBiO₃, SrBiO₃ and BiO₂ had two Bi sites and no moments."]}, "run_times": {"this_property": ["HSE06 single point (22 atoms, 3×3×3 k-mesh, spin-polarised): 53 s on 16 vCPUs (AMD EPYC).", "HSE06 DFPT permittivity and Born charges with their ground state (22 atoms, 3×3×3 k-mesh, 6×6×6 k-mesh for the field's response in a reduced basis, 2×2×2 k-mesh for the exact exchange in that response, spin-polarised): 75 min on 32 vCPUs (AMD EPYC).", "Together these used 40 vCPU-hours."]}}